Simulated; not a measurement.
{"formula": "PtGa2", "space_group": "Fm-3m", "property": "surface energy and work function", "of": {"face": "(1 1 1)", "termination": "Ga, with Pt at 0.86 Å beneath it as cut"}, "method": {"name": "r²SCAN on a slab", "program": "dft", "known_error": "In our r²SCAN tests, work functions were 0.2 eV too low on average and up to 0.7 (37 faces of 16 crystals), and five elements' mean surface energies within 21% of measurement; compounds' are untested."}, "notes": ["The surface stress is rough: in our test on one face of a metal, it went from 0.8 to 1.9 N/m with the mesh and the thickness.", "The cut breaks 19.7 Ga–Ga (2.97 Å) and 13.1 Pt–Ga (2.57 Å) bonds per nm², for the two new faces together.", "The slab is bare and stoichiometric. A learned potential (PET-OMat) chose its cut and starting positions, from which r²SCAN relaxed it. A reconstruction may have been missed, and no other thickness was tried.", "The values leave out spin–orbit coupling."], "caution": "Some of these results are doubtful; see the notes after them.", "structure": {"cell": {"a": 5.935}, "sites": [["Pt", "4a", 0, 0, 0], ["Ga", "8c", 0.25, 0.25, 0.25]], "relaxed_in": "r²SCAN", "starting_structure": "a measured one from the Crystallography Open Database", "slab": {"atoms": 15, "thickness_A": 17.1, "surface_cell": {"a": 4.2, "b": 4.2, "gamma": 120.0}}}, "values": {"surface_energy_J_per_m2": 0.96, "work_function_eV": 4.33, "tensile_surface_stress_averaged_over_directions_N_per_m": -0.6, "outer_atoms_move_out_from_slab_middle_A": {"Ga": -0.19}}, "ground_state": {"method": "r²SCAN", "program": "dft", "energy_above_hull_meV_per_atom": 0, "magnetic_order": "none"}, "notes_on_the_results": {"notes": ["The final run, on a finer mesh than the relaxation's, leaves forces of up to 0.10 eV/Å, so the moves are rough."]}, "run_times": {"this_property": ["The learned potential PET-OMat, first guess at the structure, which DFT may not use (3 atoms): 11 s on 4 vCPUs (Intel Xeon).", "The learned potential PET-OMat, screening and relaxations of candidate slabs, 3 runs (at most 112 atoms): from 26 s (1 face) to 95 s (7 faces) on 16 vCPUs, summing to 2.5 min.", "r²SCAN relaxation in a fixed cell (15 atoms, 81 k-points, cell with vacuum, 5 steps): 14 s on 4 vCPUs (Intel Xeon 6975P-C).", "r²SCAN relaxation in a fixed cell, 5 runs (cell with vacuum): from 21 s (21 atoms, 63 k-points, 4 steps) to 85 s (42 atoms, 36 k-points, 6 steps) on 16 vCPUs (AMD EPYC), summing to 3.7 min.", "r²SCAN single point, 5 runs: from 12 s (15 atoms, 169 k-points, cell with vacuum) to 74 s (6 atoms, 2,002 k-points) on 4 vCPUs, summing to 3.4 min.", "r²SCAN single point, 6 runs: from 25 s (21 atoms, 130 k-points, cell with vacuum) to 64 s (42 atoms, 65 k-points, cell with vacuum) on 16 vCPUs (AMD EPYC), summing to 4.5 min.", "Together these used 3.1 vCPU-hours.", "These runs were for 6 cuts of its faces together."]}}